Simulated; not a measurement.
{"formula": "K3Sb(NO3)3F3", "space_group": "Cmc2_1", "property": "Mössbauer parameters", "of": {"nucleus": "121Sb"}, "method": {"name": "r²SCAN", "program": "dft", "known_error": "In our tests its isomer shifts missed 16 measured ones by 0.5 mm/s on average, and its quadrupole couplings missed 83 measured ones of various elements, three of them Sb's, by 10% in the median."}, "notes": ["The parameters are for atoms at rest. Velocities are for the γ ray of 37.13 keV. The coupling is eQVzz, for the ground level's tabulated quadrupole moment Q of −543 mb (Stone, IAEA, INDC(NDS)-0833, 2021).", "The isomer shift is against InSb, from the density at the nucleus by a straight line that is fitted to the measured shifts of 16 sites. In our tests that line put InSb itself at +0.47 mm/s, and not at zero. How well it ranks similar crystals hasn't been tested.", "Spin–orbit coupling is left out, which can move the gradients at and beside Sb. In our tests it moved some heavy elements' by next to nothing, and Bi's in Bi₂Se₃ by over half.", "The remaining notes are on the crystal's structure and ground state.", "The gap in r²SCAN is typically 20 to 30% too narrow, by our tests."], "values": {"sites": {"Sb": {"isomer_shift_mm_per_s": -5.52, "quadrupole_coupling_mm_per_s": 16.14, "Vzz_1e21_V_per_m2": -36.8, "asymmetry": 0.03, "Vzz_axis": "at 39° to its shortest bond (to F)"}}}, "structure": {"cell": {"a": 11.363, "b": 13.875, "c": 7.232}, "sites": [["K", "4a", 0, 0.0998, 0], ["K", "8b", 0.2074, 0.323, 0.2771], ["Sb", "4a", 0, 0.3658, 0.8442], ["N", "4a", 0, 0.2008, 0.4794], ["N", "8b", 0.2375, 0.0533, 0.2589], ["O", "4a", 0, 0.2188, 0.3091], ["O", "8b", 0.0955, 0.1935, 0.5641], ["O", "8b", 0.1493, 0.0003, 0.2518], ["O", "8b", 0.18, 0.4686, 0.8707], ["O", "8b", 0.2465, 0.1258, 0.1593], ["F", "4a", 0, 0.4214, 0.0904], ["F", "8b", 0.1148, 0.2724, 0.9477]], "relaxed_in": "r²SCAN", "starting_structure": "a calculated one from the Materials Project"}, "ground_state": {"method": "r²SCAN", "program": "dft", "energy_above_hull_meV_per_atom": 52, "magnetic_order": "none"}, "notes_on_the_results": {"notes": ["By Löwdin's projections, Sb's valence shell holds 1.74 s and 1.58 p electrons, of which the p orbital along the axis of Vzz holds 0.70 electrons, and the two across it 0.44 each on average. These counts move charge from anions to cations, so they compare only between sites with like neighbours, and to about 0.03 electron. In our tests such counts followed large changes of a gradient, but not always those of about 10%. In a few test crystals an s electron was worth about −19 mm/s of shift, and a p electron +1."]}, "run_times": {"this_property": ["r²SCAN single point with electric field gradients (38 atoms, 105 k-points): 27 s on 16 vCPUs (AMD EPYC).", "r²SCAN single point (38 atoms, 105 k-points): 44 s on 16 vCPUs (AMD EPYC).", "Together these used 19 vCPU-minutes."]}}